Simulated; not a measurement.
{"title": "Selective deposition: a molecule's loss from a full layer of pyridine on bare Ru(0001), by H₂O [water]", "notation": "A star marks what is bound to the surface. Where an atom or a bond is called the face's, it may be the layer's.", "scope": "Only a few sorts of loss were searched, and “the by-product” is whatever leaves the layer. The co-reactant has to react within the layer. Any that splits elsewhere on the metal and diffuses in is left out. No other isomer of what leaves was searched.", "series": [{"series": "Selective deposition: a molecule's loss from a layer of pyridine on each surface, by H₂O [water]", "what_changes": "the surface"}, {"series": "Selective deposition: a molecule's loss from a layer of each inhibitor on bare Ru(0001), by H₂O [water]", "what_changes": "the inhibitor"}, {"series": "Selective deposition: a molecule's loss from a layer of pyridine on bare Ru(0001), by each co-reactant", "what_changes": "the co-reactant"}], "method": {"slab": "The slab was cut from the bulk crystal, with 4 atomic layers. The lowest 2 are held at the bulk's places. Its pattern was then repeated in a wider cell. It carries a layer of C₅H₄N from pyridine, held by C–Ru and N–Ru bonds (pyridine → C₅H₄N* + ½ H₂), with 8 in the cell, or 5.1 per nm². Learned potentials proposed that packing, and it's full by our own criterion. For each sort of loss up to three molecules were tried, from the half that the potential finds better held (or the nearest pairs, for a disulfide), and the easiest is given. A weaker one may go sooner, and the last ones later. For this record DFT relaxed all but the 50 held atoms of the slab's 180 (Ru₁₀₀C₄₀H₃₂N₈), in a periodic cell of 13.49 by 13.49 Å at 120° (1.57 nm²) that is 27.5 Å high.", "dft": "Plane-wave PAW DFT, with a cutoff of 540 eV (around which the plane waves fade out), a 2×2 mesh of k-points shifted from Γ by 0.5 and 0.5 of a step, Gaussian smearing of 0.2 eV and a dipole correction. Each gas is one molecule in a box, at the same cutoff. Structures were converged on r²SCAN+rVV10's own forces, to 0.03 eV/Å unless a doubt says otherwise, by our optimiser, in which a learned potential only chooses the next point. Each energy is then a single point with a search for lower electronic states, magnetic ones included. The values in optB88-vdW, rev-vdW-DF2 and RPBE are such single points on r²SCAN+rVV10's structures, and not those methods' own minima or saddles. RPBE has no dispersion term, so can put a state that dispersion binds, as it does a large adsorbed molecule, far too high.", "search_for_poses": "The bound state is the lowest unreacted one that the searches for reactions met, so only places near the reacting sites were tried.", "search_for_reactions": "The sorts of reaction were chosen by rule, from the molecule's groups and the face's sites. Each was searched with the potential PET-MAD (PET-MAD-S 1.6, learned from r²SCAN without spin), with D3(BJ) added, from many docked starts at a few sites of each kind, by climbing from half-made bonds and by driving them. DFT followed the likeliest paths of the likeliest sorts, going by their tops and by how firmly their products are held. A product is its own path's, and a lower one may lie at another site. A saddle has a negative curvature in DFT, and was followed down on both sides. No barrier was searched for between the gas, the bound state and a path's own start. A lower path, or another reaction altogether, may exist.", "warnings": "The optimiser's points go through the program's interface for dynamics, which can warn of a trajectory's energy whenever the search jumps to an unrelated structure. A real change of electronic state at a given structure shows against its single point, and is then listed as a doubt.", "states": "All of these are r²SCAN+rVV10's, unless a key names another method. An atom's number is its place in the cell, and a bonded neighbour is any atom within about 1.3 times the sum of the covalent radii, which at a saddle can be a mere contact. Energies count from the surface before the step, with any arriving gas far away. An imaginary wavenumber is from DFT's curvature along a direction that the optimiser's model gave, so its size is a lower limit. Where a molecule has no bound empty level, its LUMO is a state of its box. The dipole is the whole cell's, and is positive where its positive end is on top. Lists of vibrations hold the other atoms still, and so can give a smaller imaginary one. Positions are those of the molecule and the atoms that hold it, with the vacuum along +z."}, "known_errors": ["This method's transition states missed our check against measurements: r²SCAN+rVV10 put 18 of 19, mostly of small molecules on silicon and metals, lower against the gas than experiments do, and was off by 0.38 eV on average (76% of their mean size, or 3.7 decades in a rate at 250 °C), and rev-vdW-DF2 by 0.30 eV (59%). A second check judged r²SCAN+rVV10's mean errors by pass marks that we fixed beforehand. Its measurements are mostly of small molecules, and its desorptions mostly of weakly bound ones, near 200 K. The 55 free-energy barriers to desorption from metals were 22% off, mostly too high, which passes, but is no better than guessing one value for all (rev-vdW-DF2 was 30% off, mostly too low, and misses). Without Au and Ag r²SCAN+rVV10's error is 32%, which would miss. The 31 on bare oxides and graphite were 18% off, which passes (rev-vdW-DF2 was 29% off, and misses). The 20 prefactors of desorption were 1.5 decades off, mostly too high, which only just passes, but is no better than guessing one value for all. The 16 free-energy barriers to a first reaction on metals were 26% off, mostly too low, which misses (rev-vdW-DF2 was 26% off, mostly too low, and misses). The 14 free-energy barriers to a layer's decomposition on metals were 51% off, mostly too high, which misses, and is no better than guessing one value for all (rev-vdW-DF2 was 50% off, and misses). The worst was four times too high, in a perfect layer that left its fragments no free site, and 3 more layers gave no value. The 10 chances that a precursor reacts at a collision were 4.2 decades off, too high in 8, which misses, and is no better than guessing one value for all (rev-vdW-DF2 was 4.0 decades off, too high in 8, and misses). About half of those references are our estimates from the dose that saturates a face, whereas the calculation is for its best site. The 12 chances that H₂ or CH₄ reacts at a collision with a metal were 1.6 decades off, too high in 12, which passes (rev-vdW-DF2 was 1.0 decades off, too high in 10, and passes). The 43 full layers' densities were 27% off, which misses. On metals the outcome was right for 42 of 43 molecules that react on heating, and 18 of 27 that leave whole, which misses. Another 5 of its slowest cases hadn't ended. No rate was checked for a precursor of Mo, Ru or Hf, on a native oxide, or for any precursor on a layer.", "Outside the rates, energies are electronic ones, extrapolated to no smearing, with no zero-point, thermal or entropy terms and no spin–orbit coupling. They hold for this slab and coverage, and the slab's size wasn't varied for this case.", "The layer is one small, perfect patch, and its neighbours' rearranging adds noise to every energy. A molecule beside a gap, a step or an earlier loss may go much sooner. One that has made further bonds to the face or to its neighbours, which this layer leaves out, may go much later.", "These are calculated steps on ideal slabs, and no forecast of whether or where a film grows, even where the methods agree. A rule that we built on such steps called 22 of 50 published cases of selective deposition rightly (44%), where always saying “no selectivity” gets 25."], "doubts": ["Some of these results are doubtful; see the notes after them."], "binding": {"value": {"quantity": "adsorption energy, which is negative where it binds. With its sign turned it's the barrier to desorption, if none lies in the way of adsorption", "eV": {"r²SCAN+rVV10": -0.29, "optB88-vdW": -0.25, "rev-vdW-DF2": -0.21, "RPBE": 0.08}, "agreement": "The slab's 3 methods with dispersion agree on the sign, and span 0.08 eV, or 28% of r²SCAN+rVV10's value. RPBE, without dispersion, has the opposite sign to r²SCAN+rVV10."}, "held_by": "no bond or hydrogen bond, going by distances", "shortest_distances_Å": {"its H to the face's C": 2.52}, "states": {"the surface alone": {"bonded_neighbours_Å": {"C131": "H137 1.08, C136 1.38, C132 1.40", "H137": "C131 1.08"}, "bader_charges_e": {"C131": -0.03, "H137": 0.01}, "work_function_eV": 2.64, "dipole_e_Å": 2.17}, "the free molecule": {"bonded_neighbours_Å": {"O181": "H182 0.96, H183 0.96", "H182": "O181 0.96"}, "bader_charges_e": {"O181": -1.13, "H182": 0.57}, "homo_lumo_gap_eV": {"r²SCAN+rVV10": 7.22}}, "the bound molecule": {"bonded_neighbours_Å": {"C131": "H137 1.08, C136 1.38, C132 1.40", "H137": "C131 1.08", "O181": "H183 0.96, H182 0.97", "H182": "O181 0.97"}, "bader_charges_e": {"C131": -0.04, "H137": 0.03, "O181": -1.16, "H182": 0.57, "sum over the atoms from the gas": -0.02}, "work_function_eV": 2.89, "dipole_e_Å": 1.95}}, "vibrations": {"method": "r²SCAN+rVV10, harmonic, with imaginary wavenumbers written as negative", "moving_atoms": "H2O", "zero_point_energy_less_the_reactants_eV": 0.06, "wavenumbers_per_cm": [3855, 3742, 1636, 359, 269, 181, 94, 75, 73]}, "positions_Å": "C131 10.05 4.43 16.46; C132 8.66 4.28 16.48; C136 10.73 4.28 15.26; H137 10.59 4.69 17.36; O181 12.03 2.74 18.37; H182 11.69 2.80 17.46; H183 12.28 1.81 18.44"}, "reactions": [{"sort": "the group's replacement by the co-reactant", "equation": "C₅H₄N* + H₂O → pyridine + OH*", "reacting_bonds": {"where_the_path's_search_began": "at a Ru atom bonded to one C and nine Ru, for the second molecule that was tried", "bonds_to_form": ["H182–C135"], "bonds_to_break": ["O181–H182"], "pairs_that_the_search_drew_together": ["O181–Ru81"], "bonds_free_to_break_or_stay": ["N134–Ru82", "N134–Ru86", "C135–Ru81", "C135–Ru86"]}, "outcome": "One saddle was found on the path. The product has a lower form, which a learned potential found and DFT relaxed, and the way to it wasn't calculated.", "doubts": ["Some of these results are doubtful; see the notes after them."], "values": [{"quantity": "barrier, from the bound molecule to the highest saddle", "eV": {"r²SCAN+rVV10": 1.65, "optB88-vdW": 1.61, "rev-vdW-DF2": 1.64, "RPBE": 2.03}, "agreement": "The slab's 3 methods with dispersion span 0.04 eV, or 2% of r²SCAN+rVV10's value."}, {"quantity": "energy of the highest saddle, from the reactants apart", "eV": {"r²SCAN+rVV10": 1.36, "optB88-vdW": 1.36, "rev-vdW-DF2": 1.43, "RPBE": 2.11}, "agreement": "The slab's 3 methods with dispersion agree on the sign, and span 0.07 eV, or 5% of r²SCAN+rVV10's value. RPBE, without dispersion, has the same sign as r²SCAN+rVV10."}, {"quantity": "reaction energy with all the products on the surface, from the reactants apart", "eV": {"r²SCAN+rVV10": 0.69, "optB88-vdW": 0.62, "rev-vdW-DF2": 0.78, "RPBE": 1.36}, "agreement": "The slab's 3 methods with dispersion agree on the sign, and span 0.16 eV, or 23% of r²SCAN+rVV10's value. RPBE, without dispersion, has the same sign as r²SCAN+rVV10."}, {"quantity": "reaction energy with the by-product in the gas, from the reactants apart", "eV": {"r²SCAN+rVV10": 1.41, "optB88-vdW": 1.24, "rev-vdW-DF2": 1.28, "RPBE": -0.25}, "agreement": "The slab's 3 methods with dispersion agree on the sign, and span 0.17 eV, or 12% of r²SCAN+rVV10's value. RPBE, without dispersion, has the opposite sign to r²SCAN+rVV10."}, {"quantity": "the same, with the product in its settled form", "eV": {"r²SCAN+rVV10": 0.97, "optB88-vdW": 0.84, "rev-vdW-DF2": 0.87, "RPBE": -0.78}, "agreement": "The slab's 3 methods with dispersion agree on the sign, and span 0.13 eV, or 13% of r²SCAN+rVV10's value. RPBE, without dispersion, has the opposite sign to r²SCAN+rVV10."}, {"quantity": "desorption energy of the by-product, which includes the surface's relaxation afterwards, with no barrier searched for", "eV": {"r²SCAN+rVV10": 0.72, "optB88-vdW": 0.62, "rev-vdW-DF2": 0.5, "RPBE": -1.61}, "agreement": "The slab's 3 methods with dispersion agree on the sign, and span 0.22 eV, or 31% of r²SCAN+rVV10's value. RPBE, without dispersion, has the opposite sign to r²SCAN+rVV10."}], "states": [{"state": "the path's start", "is": "a minimum", "energy_eV": 0.55, "lengths_Å": {"H182–C135": 2.15, "O181–H182": 0.98, "O181–Ru81": 2.19, "N134–Ru82": 2.1, "N134–Ru86": 2.82, "C135–Ru81": 3.14, "C135–Ru86": 2.04}, "other_bonds_since_the_reactants": "Ru94–C115 formed"}, {"state": "the saddle", "is": "a saddle", "energy_eV": 1.36, "lengths_Å": {"H182–C135": 1.27, "O181–H182": 1.32, "O181–Ru81": 2.08, "N134–Ru82": 2.1, "N134–Ru86": 2.85, "C135–Ru81": 3.29, "C135–Ru86": 2.37}, "angles_deg": {"O181–H182–C135": 152, "Ru81–C135–H182": 32, "Ru86–C135–H182": 71}, "imaginary_wavenumber_per_cm": 1091, "bonded_neighbours_Å": {"Ru81": "O181 2.08, 9 Ru at 2.51 to 2.81", "Ru82": "N134 2.10, 9 Ru at 2.57 to 2.81", "Ru86": "C135 2.37, 9 Ru at 2.61 to 2.78", "N134": "C133 1.35, C135 1.37, Ru82 2.10", "C135": "H182 1.27, N134 1.37, C136 1.40, Ru86 2.37", "O181": "H183 0.97, Ru81 2.08", "H182": "C135 1.27"}, "bader_charges_e": {"Ru81": 0.21, "Ru82": 0.17, "Ru86": 0.08, "N134": -1.28, "C135": 0.2, "O181": -1.12, "H182": 0.4}, "work_function_eV": 2.56, "dipole_e_Å": 2.23, "other_bonds_since_the_reactants": "Ru94–C115 formed"}, {"state": "the path's end", "is": "a minimum", "energy_eV": 0.69, "lengths_Å": {"H182–C135": 1.09, "O181–H182": 2.12, "O181–Ru81": 2.08, "N134–Ru82": 2.19, "N134–Ru86": 3.11, "C135–Ru81": 3.35, "C135–Ru86": 3.08}, "bonded_neighbours_Å": {"Ru81": "O181 2.08, 9 Ru at 2.53 to 2.76", "Ru82": "N134 2.19, 9 Ru at 2.61 to 2.79", "Ru86": "9 Ru at 2.54 to 2.72", "N134": "C133 1.35, C135 1.35, Ru82 2.19", "C135": "H182 1.09, N134 1.35, C136 1.38", "O181": "H183 0.97, Ru81 2.08, Ru85 2.28", "H182": "C135 1.09"}, "bader_charges_e": {"Ru81": 0.2, "Ru82": 0.13, "Ru86": 0.0, "N134": -1.28, "C135": 0.47, "O181": -1.11, "H182": 0.1}, "work_function_eV": 2.51, "dipole_e_Å": 2.27, "other_bonds_since_the_reactants": "Ru85–O181 and Ru94–C115 formed"}, {"state": "the surface after the step", "is": "a minimum", "lengths_Å": {"O181–Ru81": 2.07}, "bonded_neighbours_Å": {"Ru81": "O181 2.07, 9 Ru at 2.57 to 2.77", "Ru82": "9 Ru at 2.52 to 2.76", "Ru86": "9 Ru at 2.53 to 2.77", "O181": "H183 0.97, Ru81 2.07, Ru85 2.26"}, "bader_charges_e": {"Ru81": 0.2, "Ru82": -0.06, "Ru86": -0.03, "O181": -1.11}, "work_function_eV": 2.74, "dipole_e_Å": 2.08, "other_bonds_since_the_reactants": "Ru85–O181 formed"}, {"state": "the leaving gas", "is": "a molecule of C₅H₅N", "lengths_Å": {"H182–C135": 1.09}, "bonded_neighbours_Å": {"N134": "C135 1.33, C133 1.33", "C135": "H182 1.09, N134 1.33, C136 1.39", "H182": "C135 1.09"}, "bader_charges_e": {"N134": -1.24, "C135": 0.58, "H182": 0.03}, "homo_lumo_gap_eV": {"r²SCAN+rVV10": 4.56}}, {"state": "the settled product", "bonded_neighbours_Å": {"Ru81": "O181 2.17, 9 Ru at 2.57 to 2.76", "Ru82": "9 Ru at 2.54 to 2.73", "Ru86": "O181 2.16, 9 Ru at 2.55 to 2.79", "O181": "H183 0.97, Ru86 2.16, Ru81 2.17"}, "bader_charges_e": {"Ru81": 0.17, "Ru82": 0.02, "Ru86": 0.19, "O181": -1.12}, "work_function_eV": 2.74, "dipole_e_Å": 2.07}], "vibrations_at_its_top": {"method": "r²SCAN+rVV10, harmonic, with imaginary wavenumbers written as negative", "moving_atoms": "C5H7NO", "zero_point_energy_less_the_reactants_eV": -0.01, "wavenumbers_per_cm": [3619, 3221, 3207, 3194, 3147, 3065, 1578, 1559, 1468, 1423, 1408, 1321, 1288, 1255, 1227, 1161, 1092, 1076, 1058, 1007, 986, 963, 891, 878, 759, 750, 740, 712, 654, 631, 516, 438, 424, 356, 237, 199, 193, 183, 163, 132, 97, -1092]}, "positions_Å": {"the saddle": "Ru81 10.87 3.11 12.25; Ru82 8.06 3.15 12.33; Ru86 9.47 5.38 12.39; C131 8.52 4.51 16.96; C132 7.34 3.88 16.60; C133 7.11 3.59 15.27; N134 8.02 3.84 14.31; C135 9.12 4.60 14.61; C136 9.38 4.91 15.95; H137 8.76 4.70 18.00; H138 6.60 3.58 17.33; H139 6.19 3.12 14.94; H140 10.31 5.40 16.18; O181 11.28 3.36 14.27; H182 10.25 4.18 14.20; H183 10.98 2.55 14.72", "the surface after the step": "Ru81 10.81 3.15 12.31; Ru82 8.15 3.14 12.28; Ru85 13.43 3.13 12.32; Ru86 9.42 5.40 12.27; O181 11.96 3.39 14.01; H183 11.79 2.61 14.56"}, "notes_on_the_results": {"doubts": ["The path's start lies 0.84 eV above the adsorbed complex. No path up to it was converged, so a higher saddle may lie there.", "By the path's start, Ru94–C115 formed too. The energies include that."]}}], "rates": {"about": "Rates are by transition-state theory, from each named method's energies on r²SCAN+rVV10's structures, with a value for each temperature. The spread is the range of the methods' logarithms. rev-vdW-DF2 and optB88-vdW are close kin, so their agreement shows little. Gases are ideal, with their translation, rigid rotation, symmetry number and spin. Calculated vibrations are r²SCAN+rVV10's harmonic ones, of the whole molecule and of the surface's light atoms that it engages. A small imaginary one counts as real, and any under 50 cm⁻¹ is raised to that. Every site is taken to cover 0.2 nm², to match the calculated one, to ignore its neighbours and to trap each molecule that strikes it while it's empty. Desorption follows from that by detailed balance. “At once” marks a constant over kT/h, about 10¹³ s⁻¹, where this theory fails and no spread is given. A reaction's rate is how fast an unreacted site is converted for good, if that were its only reaction. A layer's group that leaves as a molecule counts as lost only once it's in the gas. The rate includes the wait for a molecule, so it can't exceed the collisions, and methods that all reach that limit may still differ on the barrier. Tunnelling, other conformers and a weakly bound molecule's free gliding are left out, so the spread isn't the whole error. These are single steps on an ideal face, and not rates of growth.", "celsius": [150, 250, 350, 450], "gas_pressure_Pa": 10, "log10_collisions_with_a_site_per_second": [4.8, 4.7, 4.7, 4.7], "the_whole_molecule": {"vibrations": "calculated", "entropy_of_adsorption_J_per_mol_K_at_250_C_and_1_bar": -111, "desorption": {"log10_prefactor_per_second_at_250_C": 14.3, "arrhenius_activation_energy_eV_at_250_C": {"r²SCAN+rVV10": 0.18, "optB88-vdW": 0.14}, "log10_rate_constant_per_second": {"r²SCAN+rVV10": [12.2, 12.6, 12.9, 13.0], "rev-vdW-DF2": ["at once", "at once", "at once", "at once"], "optB88-vdW": [12.6, 12.9, "at once", "at once"]}}, "log10_share_of_sites_taken_if_it_did_not_react": {"r²SCAN+rVV10": [-7.4, -7.9, -8.2, -8.4], "rev-vdW-DF2": [-8.3, -8.6, -8.8, -8.9], "optB88-vdW": [-7.8, -8.2, -8.4, -8.6], "spread": [0.9, 0.7, 0.6, 0.5]}}, "reactions": [{"equation": "C₅H₄N* + H₂O → pyridine + OH*", "vibrations": "calculated", "over_its_transition_state_from_the_bound_molecule": {"log10_prefactor_per_second_at_250_C": 10.5, "arrhenius_activation_energy_eV_at_250_C": {"r²SCAN+rVV10": 1.53, "rev-vdW-DF2": 1.52, "optB88-vdW": 1.49}, "log10_rate_constant_per_second": {"r²SCAN+rVV10": [-7.7, -4.2, -1.8, -0.1], "rev-vdW-DF2": [-7.6, -4.2, -1.8, -0.1], "optB88-vdW": [-7.2, -3.8, -1.5, 0.1], "spread": [0.5, 0.4, 0.3, 0.2]}}, "log10_reverse_rate_constant_per_second": {"r²SCAN+rVV10": [6.4, 7.6, 8.5, 9.1], "rev-vdW-DF2": [6.6, 7.8, 8.6, 9.2], "optB88-vdW": [5.6, 7.0, 7.9, 8.6], "spread": [1.0, 0.8, 0.7, 0.6]}, "desorption_of_its_by_product": {"log10_prefactor_per_second_at_250_C": 18.0, "arrhenius_activation_energy_eV_at_250_C": {"r²SCAN+rVV10": 0.61}, "log10_rate_constant_per_second": {"r²SCAN+rVV10": [10.8, 12.2, 13.1, "at once"], "rev-vdW-DF2": ["at once", "at once", "at once", "at once"], "optB88-vdW": [12.0, "at once", "at once", "at once"]}}, "log10_chance_that_a_colliding_molecule_reacts_before_it_leaves": {"r²SCAN+rVV10": [-19.8, -16.8, -14.7, -13.1], "rev-vdW-DF2": [-20.7, -17.5, -15.3, -13.7], "optB88-vdW": [-19.8, -16.8, -14.7, -13.1], "spread": [0.9, 0.7, 0.6, 0.6]}, "log10_rate_per_site_per_second": {"r²SCAN+rVV10": [-15.1, -12.0, -10.0, -8.5], "rev-vdW-DF2": [-16.0, -12.8, -10.6, -9.0], "optB88-vdW": [-15.0, -12.0, -10.0, -8.5], "spread": [1.0, 0.8, 0.6, 0.5]}}]}, "notes_on_the_results": {"doubts": ["The layer is crowded, in that its weakest molecule gains 1.0 eV less than a lone one in r²SCAN+rVV10. Any one molecule's loss can relieve that, so a fast loss may only thin the layer."]}, "run_times": ["r²SCAN+rVV10 relaxation, with the learned potential PET-MAD choosing the steps, 5 runs (172 to 183 atoms): 239 to 486 s each on 16 vCPUs (AMD EPYC, Intel Xeon).", "r²SCAN+rVV10 single point, with a search for lower electronic states, 8 runs (172 to 183 atoms): 1,731 to 2,940 s each on 16 vCPUs (AMD EPYC, Intel Xeon).", "r²SCAN+rVV10 relaxation of a molecule in the DFT code, with the learned potential PET-MAD choosing the steps, 2 runs (3 to 11 atoms): 14 to 37 s each on 8 vCPUs (AMD EPYC, Intel Xeon).", "r²SCAN+rVV10 single point of a molecule in the DFT code, with a search for lower electronic states, 2 runs (3 to 11 atoms): 15 to 35 s each on 8 vCPUs (AMD EPYC).", "search for the step's paths with the learned potential PET-MAD and D3(BJ) (183 atoms): 5,071 s on 32 vCPUs (AMD EPYC).", "r²SCAN+rVV10 search for saddles and their ends in the DFT code, with the learned potential PET-MAD choosing the steps (183 atoms): 1,618 s on 16 vCPUs (AMD EPYC).", "anneals by molecular dynamics, and relaxations with a learned potential, and not DFT (172 atoms): 43 s on one shared H100.", "rev-vdW-DF2 single point, with a search for lower electronic states, 2 runs (172 to 180 atoms): 879 to 1,002 s each on 16 vCPUs (AMD EPYC, Intel Xeon).", "optB88-vdW single point, with a search for lower electronic states, 2 runs (172 to 180 atoms): 824 to 1,079 s each on 16 vCPUs (AMD EPYC, Intel Xeon).", "RPBE single point, with a search for lower electronic states, 2 runs (172 to 180 atoms): 877 to 1,484 s each on 16 vCPUs (AMD EPYC, Intel Xeon).", "rev-vdW-DF2 single point of a molecule in the DFT code, with a search for lower electronic states, 2 runs (3 to 11 atoms): 9 to 18 s each on 8 vCPUs (AMD EPYC).", "optB88-vdW single point of a molecule in the DFT code, with a search for lower electronic states, 2 runs (3 to 11 atoms): 16 to 18 s each on 8 vCPUs (AMD EPYC).", "RPBE single point of a molecule in the DFT code, with a search for lower electronic states, 2 runs (3 to 11 atoms): 6 to 10 s each on 8 vCPUs (AMD EPYC).", "rev-vdW-DF2 single points on 4 structures in the DFT code, with a search for lower electronic states (183 atoms): 4,173 s on 16 vCPUs (Intel Xeon).", "optB88-vdW single points on 4 structures in the DFT code, with a search for lower electronic states (183 atoms): 3,759 s on 16 vCPUs (AMD EPYC).", "RPBE single points on 4 structures in the DFT code, with a search for lower electronic states (183 atoms): 6,748 s on 16 vCPUs (Intel Xeon).", "r²SCAN+rVV10 force constants by finite differences in the DFT code, 5 runs (172 to 183 atoms): 1,233 to 8,505 s each on 16 vCPUs (AMD EPYC, Intel Xeon).", "r²SCAN+rVV10 force constants by finite differences in the DFT code, 2 runs (3 to 11 atoms): 57 to 277 s each on 8 vCPUs (AMD EPYC)."]}